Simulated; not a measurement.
{"formula": "NaBa3NbS6", "space_group": "R-3c", "property": "refractive index and optical absorption", "method": {"name": "r²SCAN+rVV10 by independent particles, moved to HSE06's gap, without excitons, local fields, phonons or spin–orbit coupling", "program": "dft", "known_error": "In our tests on 54 crystals with direct gaps over 1.2 eV, it missed the refractive index measured below the gap by 3% on average, while Abbe numbers were about a quarter too high, and absorption near the edge was often only half the measured."}, "notes": ["The onsets share the error of HSE06's gap. In our tests on 150 semiconductors to which it gave 1 to 4 eV, HSE06 missed the measured gap by 0.3 eV on average, and was up to about 1 eV too narrow in ionic ones.", "The remaining notes are on the crystal's structure and ground state.", "The gap in r²SCAN+rVV10 is typically 20 to 30% too narrow, by our tests."], "caution": "Some of these results are doubtful; see the notes after them.", "structure": {"cell": {"a": 11.896, "c": 14.076}, "sites": [["Na", "6a", 0, 0, 0.25], ["Ba", "18e", 0.3709, 0, 0.25], ["Nb", "6b", 0, 0, 0], ["S", "36f", 0.0244, 0.1796, 0.3966]], "relaxed_in": "r²SCAN+rVV10", "starting_structure": "a guess, made by putting other elements into another crystal's structure, and relaxing or resizing it with learned potentials"}, "values": {"refractive_index_at_long_wavelengths": 2.61, "electronic_permittivity": 6.8, "refractive_index_at_589_nm": 3.39, "refractive_index_at_589_nm_by_polarisation": {"across c": 3.44, "along c": 3.31}, "birefringence_at_long_wavelengths": 0.046, "birefringence_at_589_nm": 0.131, "abbe_number": null, "onset_of_direct_absorption_at_1_per_μm_eV": 1.84, "onset_above_band_gap_eV": 0.02, "onset_of_direct_absorption_at_10_per_μm_eV": 2.06, "direct_absorption_at_589_nm_per_μm": 14, "efficiency_of_an_ideal_solar_cell_0.5_μm_thick_by_direct_absorption_percent": 25.9}, "ground_state": {"method": "r²SCAN+rVV10", "program": "dft", "energy_above_hull_meV_per_atom": 0, "magnetic_order": "none"}, "notes_on_the_results": {"notes": ["Every transition is moved up by 0.52 eV, which makes the least direct gap 1.82 eV, as in HSE06. That is also its band gap.", "The transition across r²SCAN+rVV10's least direct gap, at Γ, is weak: its Kane energy 2|p|²/m is 0.28 eV, as a mean over polarisations (0.37 across c and 0.11 along c). Several states lie at each end, and the Kane energy is summed over those at one end. The first transition at that point whose mean Kane energy is 1 eV or more lies 0.78 eV higher.", "The polarisations' onsets lie close together: their spread, from where one reaches 1 per μm to where all do, is 0.05 eV.", "Up to 9 eV, the mean ε₂, smoothed by 0.1 eV, has peaks of 7.6 at 2.6 eV, 5.4 at 5.3 eV and 7.0 at 6.6 eV.", "Light of 589 nm lies above the direct gap, so the index there is the real part of a complex one, which we haven't tested and which can change fast with the wavelength. The mean index doesn't rise from 656 nm to 486, where it is 3.29 and 3.08, so it has no Abbe number.", "Sunlight (AM1.5G) offers 19.2 mA/cm² above the band gap of 1.82 eV, of which a film 500 nm thick on a mirror, with no reflection at its front, absorbs 18.5. With only the radiative loss of a perfect absorber with that gap, a film's efficiency would be 25.9%.", "Spin–orbit coupling, which is left out, narrows the band gap by 0.07 eV, and may move the onsets by as much."]}, "run_times": {"this_property": ["HSE06 single point (22 atoms, 32 k-points): 25 s on 32 vCPUs (Intel Xeon).", "r²SCAN+rVV10 single point with independent-particle optics (22 atoms, 32 k-points, 232 bands, k·p interpolation between the k-points): 2.1 min on 4 vCPUs (Intel Xeon).", "r²SCAN+rVV10 single point with independent-particle optics (22 atoms, 32 k-points, 1 k-point for the optics, 74 empty bands): 58 s on 4 vCPUs (Intel Xeon).", "Together these used 26 vCPU-minutes."]}}